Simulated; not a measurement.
{"formula": "BaIrZnGa2", "space_group": "P4/mmm", "property": "surface energy and work function", "of": {"face": "(0 0 1)", "termination": "half a plane of BaZn, with IrGa2 at 2.46 Å beneath it as cut"}, "method": {"name": "r²SCAN on a slab", "program": "dft", "known_error": "In our r²SCAN tests, work functions were 0.2 eV too low on average and up to 0.7 (37 faces of 16 crystals), and five elements' mean surface energies within 21% of measurement; compounds' are untested."}, "notes": ["The slab was started in the crystal's magnetic order, and no other was tried at the face.", "The surface stress is rough: in our test on one face of a metal, it went from 0.8 to 1.9 N/m with the mesh and the thickness.", "The cut leaves half of one plane on each side, and a face that ends in a whole plane can have very different values.", "The cut breaks 17.3 Ba–Ga (3.44 Å), 8.6 Ba–Zn (3.40 Å) and 4.3 Ir–Zn (2.46 Å) bonds per nm², for the two new faces together.", "The slab is bare and stoichiometric. A learned potential (PET-OMat) chose its cut and starting positions, from which r²SCAN relaxed it. A reconstruction may have been missed, and no other thickness was tried.", "The values leave out spin–orbit coupling."], "structure": {"cell": {"a": 4.811, "c": 4.924}, "sites": [["Ba", "1a", 0, 0, 0], ["Ir", "1d", 0.5, 0.5, 0.5], ["Zn", "1c", 0.5, 0.5, 0], ["Ga", "2e", 0, 0.5, 0.5]], "relaxed_in": "r²SCAN", "starting_structure": "a calculated one from the Open Quantum Materials Database", "slab": {"atoms": 30, "thickness_A": 14.8, "surface_cell": {"a": 4.81, "b": 9.62, "gamma": 90.0}}}, "values": {"surface_energy_J_per_m2": 0.92, "work_function_eV": 2.76, "tensile_surface_stress_averaged_over_directions_N_per_m": 1.6, "outer_atoms_move_out_from_slab_middle_A": {"Ba": 0.02, "Zn": 0.07}}, "ground_state": {"method": "r²SCAN", "program": "dft", "energy_above_hull_meV_per_atom": 0, "magnetic_order": "none"}, "notes_on_the_results": {"notes": ["Another cut of this face gives 0.87 J/m², as the mean of its two sides."]}, "run_times": {"this_property": ["The learned potential PET-OMat, first guess at the structure, which DFT may not use (5 atoms): 10 s on 4 vCPUs (Intel Xeon).", "The learned potential PET-OMat, screening and relaxations of candidate slabs, 3 runs (at most 96 atoms): from 48 s (1 face) to 5.1 min (12 faces) on 16 vCPUs (AMD EPYC), summing to 7.3 min.", "r²SCAN relaxation in a fixed cell, 6 runs (spin-polarised, cell with vacuum): from 75 s (15 atoms, 64 k-points, 5 steps) to 4.2 min (15 atoms, 48 k-points, 6 steps) on 16 vCPUs, summing to 14 min.", "r²SCAN single point, 13 runs: from 19 s (15 atoms, 132 k-points, cell with vacuum) to 4.7 min (30 atoms, 72 k-points, spin-polarised, cell with vacuum) on 16 vCPUs, summing to 15 min.", "r²SCAN single point, 3 runs: from 24 s (5 atoms, 2,016 k-points) to 63 s (15 atoms, 144 k-points, cell with vacuum) on 4 vCPUs (Intel Xeon), summing to 2.2 min.", "Together these used 9.7 vCPU-hours.", "These runs were for 6 cuts of its faces together."]}}